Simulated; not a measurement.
{"formula": "Ca2HfPt7As3", "space_group": "I-4m2", "property": "orbital make-up of the electronic states", "method": {"name": "r²SCAN, with Löwdin's projections of the states", "program": "our DFT code", "known_error": "In our tests on 61 crystals, our DFT code and VASP agreed within 0.05 eV on a centre and 1 point on a share nine times in ten, but another choice of orbitals often changes a share by 10 to 60% of itself, and typically moves a centre by 0.1 eV, or by 0.3 for an early metal's d and 0.7 for a metal's p."}, "notes": ["Our DFT code projects the states on free atoms' orbitals, made orthogonal by Löwdin's method, and our own script averages over energy, so counts and shares are approximate.", "A shell's centre is the mean energy of the middle 80% of its filled states, over all its element's atoms, and its marks are the means around their 10% and 90% points. Its count includes its share of the bonds, so a formally empty shell has one too.", "Energies are from the Fermi level, and states are counted down to −12 eV, or −17 for Hf 5d, As 4s and As 4p. A shell may have gaps between its marks, so its centre is a mean and needn't be a level. Weight in a distant band can pull a mark far out, and the centre too.", "Densities of states are of both spins, and are converged to about 5%, except beside narrow peaks and in dips. Those at the Fermi level are averaged over about 0.1 eV, so beside a steep edge they take in its tail.", "The rest of the states lies in shells that aren't named, such as most elements' outer s, or in no orbital, as between the atoms. Most metals' empty p shells aren't projected on, so their neighbours' counts and shares take in part of that weight.", "The empty d shell of Ca is projected on for the shares, and not for the counts.", "The d shell of Ca is wide enough to take in part of the neighbours' states, so its weight at the Fermi level can be too high.", "These states are calculated without spin–orbit coupling, which would split Hf 5d and Pt 5d."], "structure": {"cell": {"a": 4.1, "c": 28.517}, "sites": [["Ca", "4e", 0, 0, 0.1666], ["Hf", "2a", 0, 0, 0], ["Pt", "2b", 0, 0, 0.5], ["Pt", "4e", 0, 0, 0.2953], ["Pt", "4f", 0, 0.5, 0.0676], ["Pt", "4f", 0, 0.5, 0.5689], ["As", "2c", 0, 0.5, 0.25], ["As", "4e", 0, 0, 0.3792]], "relaxed_in": "r²SCAN", "starting_structure": "a calculated one, made by putting other elements into a structure from the Materials Project or the Crystallography Open Database and relaxing it with the learned potential PET-OMat"}, "values": {"filled_shells": {"Hf 5d": {"electrons_per_atom": 2.9, "centre_eV": -4.19, "lower_mark_eV": -6.7, "upper_mark_eV": -1.5}, "Pt 5d": {"electrons_per_atom": 9.0, "centre_eV": -3.89, "lower_mark_eV": -6.1, "upper_mark_eV": -1.9}, "As 4s": {"electrons_per_atom": 1.7, "centre_eV": -12.28, "lower_mark_eV": -13.2, "upper_mark_eV": -5.4}, "As 4p": {"electrons_per_atom": 3.9, "centre_eV": -4.56, "lower_mark_eV": -7.1, "upper_mark_eV": -0.9}}, "states_at_the_fermi_level_per_eV_per_atom": 0.29, "mean_states_per_eV_per_atom_in_ranges_from_the_fermi_level": {"−1.5 to 0 eV": 0.37, "−0.3 to 0 eV": 0.29, "0 to 0.3 eV": 0.3, "0 to 1.5 eV": 0.37}, "shares_at_the_fermi_level_percent": {"Pt 5d": 51, "As 4p": 24, "Ca 3d": 8, "Hf 5d": 3, "As 4s": 2, "the rest": 12}, "states_at_the_fermi_level_per_eV_per_atom_of_its_element": {"Ca 3d": 0.15, "Hf 5d": 0.13, "Pt 5d": 0.27, "As 4s": 0.027, "As 4p": 0.3}}, "ground_state": {"method": "r²SCAN", "program": "our DFT code", "energy_above_hull_meV_per_atom": 5, "magnetic_order": "none"}, "notes_on_the_results": {"notes": ["Within 1.5 eV of the Fermi level the density of states, per eV and atom and averaged over about 0.1 eV, is highest (0.69) at the lower end of that range. Within 1.5 eV of the Fermi level it is lowest (0.28) at −0.15 eV."]}, "run_times": {"this_property": ["Our DFT code, r²SCAN single point with density of states, 2 runs (13 atoms, 9×9×9 k-mesh, 16×16×16 k-mesh for the density of states): 2.4 to 3.4 min each on 16 vCPUs.", "Of these, the runs added for the analysis of the shells (methods run: r²SCAN) used 54 vCPU-minutes.", "Of these, the runs added for the analysis of the Fermi level (methods run: r²SCAN) used 38 vCPU-minutes.", "A calculation may also rest on runs that weren't added for it."]}}